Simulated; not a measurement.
{"formula": "C12H16N3O2", "space_group": "C2/c", "property": "magnetic ground state among collinear orders", "method": {"name": "r²SCAN+rVV10", "program": "dft", "known_error": "On insulators without a U in our tests, it told rightly whether a magnet has a net moment or is an antiferromagnet in 124 of 135, missed measured ordered moments by 0.4 μB on average, and gave an order to 9 of 22 that really have none. Its competing phases and elements may have used any of our builds. Put on one zero, their energies agreed within 0.13 meV per atom in nine of ten, but about one magnetic run in fifty ended in another state."}, "notes": ["The moments are spins alone, and a site's is that within a sphere whose radius is about 0.4 of its atom's shortest bond.", "A label such as C1 counts that element's sites, in the structure's order.", "This is the lowest state found from 13 collinear starts."], "caution": "Some of these results are doubtful; see the notes after them.", "structure": {"cell": {"a": 10.855, "b": 10.265, "c": 10.494, "beta": 106.37}, "sites": [["C", "4e", 0, 0.1274, 0.25], ["C", "4e", 0, 0.269, 0.25], ["C", "8f", 0.0601, 0.4743, 0.358], ["C", "8f", 0.0644, 0.3394, 0.3634], ["C", "8f", 0.0683, 0.0917, 0.8009], ["C", "8f", 0.0764, 0.16, 0.9316], ["C", "8f", 0.176, 0.1397, 0.7458], ["H", "8f", 0.0077, 0.1207, 0.9796], ["H", "8f", 0.0563, 0.2632, 0.912], ["H", "8f", 0.11, 0.4709, 0.9459], ["H", "8f", 0.1185, 0.2914, 0.4532], ["H", "8f", 0.1729, 0.1485, 0.9984], ["H", "8f", 0.1654, 0.244, 0.7253], ["H", "8f", 0.1781, 0.0893, 0.655], ["H", "8f", 0.2324, 0.3773, 0.1797], ["O", "8f", 0.1924, 0.0898, 0.415], ["N", "4e", 0, 0.5427, 0.25], ["N", "8f", 0.0915, 0.0514, 0.3293]], "relaxed_in": "r²SCAN+rVV10", "starting_structure": "a measured one from the Crystallography Open Database"}, "values": {"magnetic_order": "ferromagnetic", "kind_of_order_is_decided_in_this_method": false, "net_moment_μB_per_formula_unit": 1.0, "magnetisation_T": 0.042, "site_moments_μB": {"C1": -0.06, "O": 0.18, "N2": 0.14}}, "ground_state": {"method": "r²SCAN+rVV10", "program": "dft", "energy_above_hull_meV_per_atom": 279}, "notes_on_the_results": {"notes": ["Its volume ends 6% smaller than in the measured structure from which it began. The calculation leaves out thermal and zero-point expansion.", "The magnetic order is undecided, since the lowest states are too close to rank with confidence. One of them has opposed spins and no net moment, and the values are for another.", "Where a spin is spread over several atoms, as here, the gap in r²SCAN+rVV10 was typically about half of HSE06's in our tests."]}}